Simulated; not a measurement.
{"formula": "Sr2MgRh2", "space_group": "Immm", "property": "electric field gradients and quadrupole couplings", "method": {"name": "r²SCAN", "program": "dft", "known_error": "In our tests on 74 crystals, 83 quadrupole couplings of various elements lay typically 10% from the measured ones, and within 25% four times in five, though small ones can be far off."}, "notes": ["The gradients are for atoms at rest. Vzz is the tensor's principal value of largest size. A coupling is the size of eQVzz/h, for the isotope's tabulated quadrupole moment Q (Stone, IAEA, INDC(NDS)-0833, 2021)."], "caution": "Some of these results are doubtful; see the notes after them.", "structure": {"cell": {"a": 4.255, "b": 6.01, "c": 9.338}, "sites": [["Sr", "4i", 0, 0, 0.3005], ["Mg", "2b", 0, 0.5, 0.5], ["Rh", "4g", 0, 0.2711, 0]], "relaxed_in": "r²SCAN", "starting_structure": "a calculated one from the Alexandria database"}, "values": {"sites": {"Sr": {"Vzz_1e21_V_per_m2": -5.9, "asymmetry": 0.47, "isotope": "87Sr", "quadrupole_coupling_size_MHz": 43.5, "highest_NQR_line_MHz": 7.13}, "Mg": {"Vzz_1e21_V_per_m2": 2.61, "asymmetry": 0.61, "Vzz_axis": "along c", "isotope": "25Mg", "quadrupole_coupling_size_MHz": 12.5, "highest_NQR_line_MHz": 3.54}, "Rh": {"Vzz_1e21_V_per_m2": -6.99, "asymmetry": 0.01}}}, "ground_state": {"method": "r²SCAN", "program": "dft", "energy_above_hull_meV_per_atom": 9, "magnetic_order": "none"}, "notes_on_the_results": {"notes": ["At Sr and Rh, a coarser mesh of k-points may change the gradient by up to a quarter, or by 0.04 × 10²¹ V/m² where it is small."]}, "run_times": {"this_property": ["r²SCAN single point with electric field gradients (5 atoms, 3,600 k-points): 14 s on 16 vCPUs (AMD EPYC).", "r²SCAN single point with electric field gradients (5 atoms, 1,600 k-points): 24 s on 4 vCPUs (AMD EPYC).", "Together these used 5.3 vCPU-minutes."]}}